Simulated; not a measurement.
{"material": "amorphous SiO₂/largely crystalline HfO₂ with an oxide layer of 50% Al and 50% Lu", "family": "dipole layers between amorphous silica and largely crystalline hafnia", "design": {"dopant": "Al", "codopant": "Lu", "share": 50}, "added_cations_1e14_per_cm2": {"Al": 3.63, "Lu": 3.63}, "method": "Learned potentials made this structure. NEP89 quenched the two films, and PET-MAD relaxed them, and then, with every mass set to 25 u, melted the middle of the stack at 5000 K, held it at 3200 K for 4.5 ps, cooled it to 1400 K in 9 ps and then to 100 K, and relaxed it. r²SCAN at 500 eV (PAW, Γ point, dipole correction) then relaxed it for up to 12 steps, towards 0.12 eV/Å. Atoms tagged 0 stayed where the potentials put them, and those tagged 2 moved as one body. The undoped stacks' and crystalline oxides' values were calculated beforehand in the DFT code, with the same PAW files. A threshold shift is the vacuum step of a blank, which is the same stack with a layer of HfO₂, less this stack's.", "check_against_measurements": "This method missed its check: for six elements, differences between mean shifts were 0.32 V off, where 0.25 was allowed and predicting no change gives 0.44. That supports a large change's direction, and not its size. The other quantities are unchecked. Measured with Al alone, in other stacks: +40 mV for each 10¹⁴/cm² (Suarez-Segovia et al., IEEE Electron Device Letters), and +0.12 V for 0.56 nm of its oxide (Zheng et al., IEEE Transactions on Electron Devices, 2022). No measured shift was compared for Lu.", "limits": "There is no silicon channel, gate metal or fixed charge, and the layer was put at the interface by hand. The potentials have no explicit long-range electrostatics. PET-MAD's energies favour large dipoles more than r²SCAN's do, so it probably exaggerates differences between layers. The slab's free faces can set its gap. The melt's height is fixed by an assumed volume for each oxide, which the added thickness mostly repeats.", "note": "This is one small glass. Its step scatters from glass to glass by 0.6 to 1.2 V, depending on the layer, so only the mean of many is a prediction. A state's shares are as the DFT code divides it among the atoms, and another division would give other shares.", "zero_of_the_shifts": "The blank only adds HfO₂ to HfO₂, which should shift nothing, yet its vacuum step lies 0.26 ± 0.05 V from that of the stack with no layer, for an unknown cause. So the zero of these shifts is unsure by about that much, and those from the blank were mostly more negative than the measured ones. This layer's mean shift is negative from the blank and positive from the stack with no layer, so the calculation doesn't show which way it moves a threshold.", "threshold_shift_of_all_cells_V": {"mean": -0.135, "standard_error": 0.084, "cells": 128, "mean_from_the_stack_with_no_layer": 0.13}, "r2SCAN": {"vacuum_step_hafnia_less_silica_eV": -1.629, "slab_gap_eV": 3.873, "highest_filled_state_shares": {"O": 0.91, "Si": 0.01, "Hf": 0.03, "Lu": 0.05, "Al": 0.0}, "lowest_empty_state_shares": {"O": 0.38, "Si": 0.0, "Hf": 0.62, "Lu": 0.0, "Al": 0.0}, "threshold_shift_V": 0.527, "largest_force_left_eV_per_angstrom": 0.109, "dopants": {"Al": {"effective_coordination_number": 4.29, "oxygen_bond_angstrom": 1.807, "share_of_its_oxygens_on_Si": 0.4, "share_of_its_oxygens_on_Hf": 0.47}, "Lu": {"effective_coordination_number": 5.24, "oxygen_bond_angstrom": 2.233, "share_of_its_oxygens_on_Si": 0.33, "share_of_its_oxygens_on_Hf": 0.6}}, "Si_O_Si_bridges": 43, "oxygens_on_one_Si": 10, "O_O_bonds": 0}, "structure_from_the_learned_potentials": {"cell_angstrom": [10.5, 10.5, 29.0], "elements": "O Si O Si O O Si Si O Si O Si O O O O Si O O O O Si Si O O O Si O O O O O Si O O O O Si O O O O Si O O Si Si Si O O O Si O O Si O O O O O O Si Si O O O O O Si Si Si Si O O O O O Hf O Hf O Hf O O O O Hf O O O Hf O O O Hf Hf O O O O O Hf O O O Hf O O O O O Hf Hf Hf Hf Hf Hf O O Hf O O O O Hf Hf O Hf O O Hf O Hf O O O O Hf Hf Hf O O O O Lu O O O O Al O Lu O O Lu O Lu O Al O O Al O Al", "tags": "11000111100000111010100001100110101010001001010000001100100111111111110012121112111122121221121111122122122212211212212221221212222211112212121111111111111111111111", "positions_angstrom": [[1.526, 10.292, 10.358], [6.677, 3.656, 11.071], [5.775, 4.204, 5.678], [0.482, 7.724, 6.322], [7.397, 4.171, 7.688], [2.666, 3.685, 10.114], [5.588, 9.413, 11.117], [4.457, 3.057, 13.183], [7.308, 5.722, 14.547], [7.151, 4.893, 6.242], [1.87, 5.605, 8.557], [2.647, 4.184, 8.568], [4.549, 8.046, 6.58], [10.038, 4.964, 7.553], [6.831, 2.707, 9.743], [6.48, 5.24, 10.669], [6.335, 6.699, 9.985], [0.224, 9.252, 5.777], [7.711, 7.555, 9.687], [6.677, 8.81, 7.693], [5.362, 3.011, 11.828], [1.114, 0.074, 6.23], [10.056, 5.0, 5.922], [2.691, 8.866, 8.483], [0.391, 0.531, 7.598], [1.703, 9.551, 13.114], [1.889, 8.009, 12.521], [0.072, 7.45, 7.897], [1.223, 1.496, 5.449], [10.12, 5.929, 10.044], [0.884, 4.697, 11.894], [8.544, 4.627, 5.418], [2.776, 9.301, 10.053], [0.797, 4.043, 5.442], [2.967, 3.524, 12.758], [3.434, 2.932, 5.733], [6.819, 9.998, 10.156], [5.918, 7.465, 7.211], [4.088, 4.281, 7.832], [10.306, 6.548, 5.44], [9.27, 1.422, 14.358], [8.363, 1.619, 7.783], [0.286, 5.98, 8.578], [7.95, 3.268, 11.951], [2.669, 10.062, 6.283], [8.896, 5.946, 14.244], [9.507, 0.617, 8.406], [7.537, 9.067, 9.038], [5.611, 6.534, 8.503], [2.092, 7.518, 6.27], [8.942, 9.605, 8.51], [4.738, 3.371, 6.636], [9.897, 0.12, 12.174], [9.85, 1.205, 9.879], [7.131, 2.637, 8.173], [1.788, 3.089, 7.695], [9.062, 5.775, 12.601], [5.706, 2.26, 7.406], [6.842, 6.506, 6.274], [9.661, 7.332, 14.727], [4.201, 9.996, 10.466], [0.399, 0.737, 11.043], [5.801, 5.337, 15.115], [2.681, 8.059, 11.096], [5.119, 4.146, 14.156], [0.465, 7.374, 12.102], [5.541, 7.773, 10.954], [1.147, 2.064, 11.624], [1.909, 3.504, 11.547], [10.356, 5.934, 11.658], [1.808, 2.898, 6.058], [3.081, 8.616, 6.918], [0.728, 2.571, 17.62], [2.043, 9.011, 23.578], [5.903, 4.613, 16.536], [5.544, 9.009, 23.574], [5.974, 10.347, 15.957], [0.222, 6.716, 19.41], [7.078, 8.557, 18.357], [3.794, 2.611, 23.14], [2.058, 0.118, 19.918], [3.606, 1.443, 19.443], [4.922, 6.7, 15.133], [3.722, 5.471, 17.945], [3.796, 4.081, 21.75], [7.296, 4.08, 21.759], [7.836, 1.12, 15.858], [2.052, 6.568, 23.523], [1.957, 7.896, 19.47], [0.293, 4.084, 21.762], [7.293, 2.607, 23.145], [3.602, 0.21, 17.798], [7.44, 0.596, 17.888], [9.043, 6.567, 23.53], [3.692, 6.725, 19.435], [0.387, 1.477, 19.347], [8.97, 9.954, 16.093], [7.888, 5.925, 17.745], [0.195, 5.26, 17.956], [2.047, 3.76, 23.57], [7.298, 1.355, 21.559], [5.582, 9.862, 17.869], [3.802, 6.609, 21.564], [0.286, 1.358, 21.564], [1.812, 4.427, 16.129], [5.546, 5.198, 22.047], [0.291, 9.329, 21.765], [7.297, 6.607, 21.568], [1.388, 0.932, 14.911], [3.792, 9.329, 21.758], [9.042, 3.758, 23.578], [8.802, 4.214, 18.06], [2.124, 4.085, 18.114], [3.795, 7.86, 23.151], [2.103, 9.209, 17.971], [0.293, 7.863, 23.158], [9.044, 5.199, 22.054], [4.322, 8.352, 18.457], [5.545, 1.315, 23.51], [7.294, 7.859, 23.154], [3.793, 1.354, 21.559], [9.065, 0.196, 19.856], [7.296, 9.327, 21.76], [5.545, 6.565, 23.524], [9.115, 9.383, 18.13], [0.292, 2.611, 23.148], [1.999, 5.411, 19.885], [5.545, 10.443, 22.041], [0.296, 6.61, 21.573], [9.042, 9.01, 23.582], [2.042, 10.446, 22.047], [5.541, 3.757, 23.571], [7.451, 6.819, 19.402], [6.822, 3.444, 18.765], [3.965, 9.536, 14.494], [9.011, 5.417, 19.962], [2.042, 1.319, 23.515], [9.042, 10.447, 22.048], [7.48, 1.712, 19.528], [2.047, 5.2, 22.048], [5.55, 0.525, 19.727], [9.04, 1.316, 23.521], [1.995, 2.678, 19.74], [5.592, 5.708, 19.719], [0.316, 2.89, 15.549], [0.423, 10.423, 17.99], [4.096, 3.057, 18.352], [6.727, 1.368, 14.175], [2.402, 8.053, 16.298], [5.311, 4.388, 18.141], [9.849, 4.847, 15.033], [10.321, 10.044, 14.327], [0.11, 7.918, 17.644], [9.226, 2.737, 19.481], [8.055, 1.33, 12.547], [9.14, 7.983, 19.697], [0.725, 6.396, 15.986], [5.968, 9.993, 12.573], [3.608, 7.809, 14.966], [8.712, 2.803, 16.603], [4.118, 1.467, 13.742], [5.42, 0.127, 14.214], [2.526, 7.158, 13.722], [2.729, 0.25, 14.047]]}, "structure_after_r2SCAN": {"cell_angstrom": [10.5, 10.5, 29.0], "elements": "O Si O Si O O Si Si O Si O Si O O O O Si O O O O Si Si O O O Si O O O O O Si O O O O Si O O O O Si O O Si Si Si O O O Si O O Si O O O O O O Si Si O O O O O Si Si Si Si O O O O O Hf O Hf O Hf O O O O Hf O O O Hf O O O Hf Hf O O O O O Hf O O O Hf O O O O O Hf Hf Hf Hf Hf Hf O O Hf O O O O Hf Hf O Hf O O Hf O Hf O O O O Hf Hf Hf O O O O Lu O O O O Al O Lu O O Lu O Lu O Al O O Al O Al", "tags": "11000111100000111010100001100110101010001001010000001100100111111111110012121112111122121221121111122122122212211212212221221212222211112212121111111111111111111111", "positions_angstrom": [[1.556, 10.295, 10.32], [6.689, 3.665, 11.055], [5.775, 4.204, 5.678], [0.482, 7.724, 6.322], [7.397, 4.171, 7.688], [2.67, 3.66, 10.1], [5.603, 9.43, 11.078], [4.481, 3.051, 13.112], [7.376, 5.773, 14.414], [7.151, 4.893, 6.242], [1.87, 5.605, 8.557], [2.647, 4.184, 8.568], [4.549, 8.046, 6.58], [10.038, 4.964, 7.553], [6.88, 2.697, 9.746], [6.475, 5.245, 10.661], [6.338, 6.703, 9.98], [0.224, 9.252, 5.777], [7.714, 7.559, 9.687], [6.677, 8.81, 7.693], [5.357, 2.986, 11.743], [1.114, 0.074, 6.23], [10.056, 5.0, 5.922], [2.691, 8.866, 8.483], [0.391, 0.531, 7.598], [1.768, 9.502, 13.024], [1.944, 7.963, 12.444], [0.072, 7.45, 7.897], [1.223, 1.496, 5.449], [10.092, 5.893, 10.012], [0.884, 4.668, 11.87], [8.544, 4.627, 5.418], [2.806, 9.307, 10.034], [0.797, 4.043, 5.442], [2.976, 3.509, 12.727], [3.434, 2.932, 5.733], [6.825, 10.028, 10.12], [5.918, 7.465, 7.211], [4.088, 4.281, 7.832], [10.306, 6.548, 5.44], [9.328, 1.373, 14.172], [8.363, 1.619, 7.783], [0.286, 5.98, 8.578], [7.953, 3.294, 11.952], [2.669, 10.062, 6.283], [8.958, 5.98, 14.135], [9.507, 0.617, 8.406], [7.537, 9.067, 9.038], [5.611, 6.534, 8.503], [2.092, 7.518, 6.27], [8.942, 9.605, 8.51], [4.738, 3.371, 6.636], [9.916, 0.025, 12.061], [9.864, 1.237, 9.861], [7.131, 2.637, 8.173], [1.788, 3.089, 7.695], [9.065, 5.81, 12.5], [5.706, 2.26, 7.406], [6.842, 6.506, 6.274], [9.755, 7.363, 14.576], [4.216, 10.028, 10.452], [0.42, 0.72, 10.996], [5.886, 5.346, 14.969], [2.752, 8.032, 11.037], [5.169, 4.172, 14.023], [0.526, 7.35, 11.997], [5.552, 7.796, 10.935], [1.147, 2.042, 11.616], [1.914, 3.481, 11.525], [10.381, 5.917, 11.6], [1.808, 2.898, 6.058], [3.081, 8.616, 6.918], [0.841, 2.566, 17.386], [2.203, 9.003, 23.336], [6.046, 4.594, 16.361], [5.703, 9.0, 23.332], [6.096, 10.294, 15.776], [0.37, 6.704, 19.176], [7.229, 8.542, 18.149], [3.954, 2.603, 22.898], [2.221, 0.102, 19.677], [3.766, 1.44, 19.21], [5.014, 6.707, 14.989], [3.856, 5.467, 17.702], [3.956, 4.073, 21.507], [7.455, 4.071, 21.516], [7.923, 1.119, 15.674], [2.212, 6.56, 23.28], [2.095, 7.879, 19.254], [0.453, 4.076, 21.519], [7.453, 2.598, 22.902], [3.76, 0.211, 17.569], [7.547, 0.598, 17.682], [9.203, 6.559, 23.287], [3.826, 6.704, 19.199], [0.526, 1.472, 19.106], [9.039, 9.922, 15.915], [8.048, 5.923, 17.511], [0.364, 5.251, 17.725], [2.207, 3.751, 23.328], [7.457, 1.346, 21.316], [5.736, 9.842, 17.686], [3.962, 6.601, 21.322], [0.446, 1.35, 21.321], [1.931, 4.391, 15.882], [5.706, 5.19, 21.804], [0.451, 9.321, 21.522], [7.456, 6.599, 21.325], [1.43, 0.874, 14.785], [3.952, 9.321, 21.515], [9.201, 3.75, 23.336], [8.966, 4.208, 17.824], [2.271, 4.069, 17.869], [3.955, 7.852, 22.908], [2.254, 9.236, 17.804], [0.453, 7.854, 22.915], [9.203, 5.191, 21.812], [4.474, 8.352, 18.293], [5.704, 1.307, 23.268], [7.453, 7.851, 22.912], [3.952, 1.346, 21.316], [9.213, 0.19, 19.622], [7.455, 9.318, 21.518], [5.705, 6.557, 23.281], [9.258, 9.351, 17.918], [0.452, 2.603, 22.906], [2.148, 5.391, 19.647], [5.704, 10.435, 21.799], [0.455, 6.602, 21.33], [9.201, 9.002, 23.34], [2.202, 10.438, 21.805], [5.701, 3.749, 23.328], [7.6, 6.801, 19.163], [6.986, 3.451, 18.56], [4.04, 9.523, 14.346], [9.164, 5.403, 19.721], [2.202, 1.311, 23.272], [9.202, 10.438, 21.806], [7.636, 1.718, 19.304], [2.206, 5.192, 21.806], [5.698, 0.51, 19.523], [9.199, 1.308, 23.279], [2.143, 2.66, 19.482], [5.735, 5.676, 19.481], [0.4, 2.861, 15.326], [0.562, 10.406, 17.772], [4.261, 3.056, 18.149], [6.758, 1.426, 14.049], [2.54, 8.056, 16.157], [5.464, 4.386, 17.959], [9.917, 4.874, 14.896], [10.356, 9.956, 14.179], [0.236, 7.896, 17.423], [9.383, 2.73, 19.247], [8.053, 1.297, 12.392], [9.284, 7.963, 19.486], [0.88, 6.393, 15.758], [6.048, 10.014, 12.508], [3.709, 7.805, 14.829], [8.836, 2.776, 16.398], [4.154, 1.463, 13.668], [5.479, 0.147, 14.111], [2.553, 7.109, 13.66], [2.786, 0.22, 13.944]]}, "run_times": ["melt and quench of 2 cells with the learned potential PET-MAD, 64 runs (164 atoms): 1,995 to 9,779 s each on 4 vCPUs (AMD EPYC, Intel Xeon).", "r²SCAN relaxation, 128 runs (164 atoms): 112 to 1,323 s each on 16 vCPUs (AMD EPYC, Intel Xeon).", "HSE06 single point, 4 runs (164 atoms): 465 to 847 s each on 16 vCPUs (AMD EPYC, Intel Xeon)."]}